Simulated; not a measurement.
{"material": "PtAl₂ on AlGaN₂(000-1)", "family": "contacts to nitride semiconductors", "design": {"semiconductor": "AlGaN2", "face": "(000-1)", "contact": "PtAl2"}, "name": "PtAl₂ on AlGaN₂(000-1)", "semiconductor": "AlGaN2", "semiconductor_face": "(000-1)", "contact": "PtAl2", "contact_structure": "relaxed from COD 9009032", "contact_space_group": "Fm-3m", "spin": "none, so any magnetic order is left out", "terminating_element": null, "segregated_element": null, "method": "Periodic cells of alternating semiconductor and contact, each with two interfaces and its own orientation of the contact, which takes the strain. The learned potential PET-MAD chose each cell's endings and arrangement. Our DFT code then relaxed all but the semiconductor's middle in r²SCAN (PAW, 480 eV). A barrier joins r²SCAN's Fermi level to the bulk's HSE06 band edges through the electrostatic potential in that middle, with spin–orbit coupling in the valence edge. It is the named face's, and the interface energy is the mean of that face's and the opposite one's. The interface energy is against the bulk semiconductor and the strained contact, whose strain energy is the learned potential's, at the chemical potentials given, which are in the middle of any range that is left free, and against the pure element for any added atoms. That with no reservoir has each cell at the potentials that favour it least, of those that the two crystals allow with the difference between the two mixed elements held as given. A relaxation has settled once its forces are under 0.12 eV/Å and the next step promises under 0.03 eV, or once they are under 0.35 eV/Å and two steps have gained under 0.03 eV.", "check_against_measurements": {"summary": "This method failed its comparison with measurements on such contacts. Against published electron barriers of 13 contacts on GaN and AlN, it was 1.16 eV off (root mean square), though studies of n-type and p-type layers differ by more than that among themselves. Within one study, the difference between two contacts was 1.00 eV off, which is worse than the 0.42 eV of predicting none. AlGaN₂, BN, most compounds and interface energies are unchecked. That comparison came before the search was made to favour stoichiometric faces, and a rerun of most of its cases was still worse than predicting none. The calculated gaps of GaN and AlN are 3.15 and 5.61 eV, against a measured 3.43 (Liu et al., MRS Proceedings) and 6.02 (Physical Review B 82, 075208, 2010). So these values are this method's, and aren't known to be a real contact's.", "properties": {}}, "notes": ["with one cell, the barrier is that of the arrangement found, and another search could give a different one", "across this face the ordered alloy is a stack of pure planes, and each face is tried with only three of its four endings, so which parent compound's layer the contact meets, and a surplus of up to a plane, needn't be a preference", "on this polar face the barrier is rough, as the potential's slope in the semiconductor's middle is followed in a straight line to the face", "every interface is clean and at 0 K; the search lets the outer 3 to 4 Å of each crystal mix, which for a reactive metal can take up most or all of the contact, as that may be only 11 Å thick", "the search is short and can miss the lowest arrangement, and the barriers have no image lowering or band bending", "the k-mesh is shifted to leave out the zone's centre, so states at a band's very edge aren't sampled; a negative barrier means that the Fermi level lies in the band, and its size is rough", "VASP supplied the band edges' small steps from the k-mesh to the true extrema, and the spin–orbit shift", "the two mixed elements' chemical potentials differ as the energies of formation of AlN and GaN do, or as nearly as the contact allows", "in choosing the cells, any more or less N than a stoichiometric face has was priced at whichever end of the semiconductor's range of chemical potentials favours it least", "AlGaN₂ is an ordered crystal, which stands for the alloy with equal parts", "the search could add or remove outer atoms, so the element that meets the contact needn't be the one that usually ends this face"], "electron_barrier_eV": 2.4, "hole_barrier_eV": 1.79, "hse06_band_gap_eV": 4.18, "interface_energy_J_per_m2": 1.06, "interface_energy_with_no_reservoir_J_per_m2": 1.06, "values_are": "means over the cells", "cells_without_a_result": 0, "barrier_standard_error_eV": 0.27, "barrier_standard_error_is": "from the 0.27 eV by which such a contact's cells usually scatter", "chemical_potentials_against_the_elements_eV": {"Al": -1.45, "Ga": 0.0, "N": -1.54, "Pt": 0.0}, "cells": [{"contact_face": "(111)", "contact_strains_percent": [-0.3, -0.3], "area_angstrom2": 60.0, "formula": "Al61Ga28N63Pt20", "electron_barrier_eV": 2.4, "hole_barrier_eV": 1.79, "interface_energy_J_per_m2": 1.06, "rough_electron_barrier_at_the_opposite_face_eV": 1.01, "k_mesh": [4, 4, 1], "largest_force_eV_per_angstrom": 0.118, "relaxation_settled": true, "thickest_mixed_layer_angstrom": 0.0, "contact_atoms": 48, "contact_atoms_over_3.6_angstrom_from_the_semiconductors": 33, "structure_from_the_learned_potential": {"lattice_angstrom": [[6.291, 5.448, 0.0], [-7.864, 2.724, 0.0], [2.914, 1.119, 36.299]], "species": ["Al", "Al", "Al", "Al", "Pt", "Pt", "Pt", "Pt", "Al", "Al", "Pt", "Pt", "Al", "Al", "N", "Al", "N", "N", "N", "N", "Al", "N", "Al", "N", "Al", "Al", "Ga", "Ga", "N", "N", "Ga", "N", "N", "Ga", "Ga", "N", "N", "N", "Ga", "Ga", "Al", "Al", "Al", "Al", "Al", "Al", "Al", "N", "N", "N", "N", "N", "N", "N", "Ga", "Ga", "Ga", "Ga", "Ga", "Ga", "Ga", "N", "N", "N", "N", "N", "N", "N", "Al", "Al", "Al", "Al", "Al", "Al", "Al", "N", "N", "N", "N", "N", "N", "N", "Ga", "Ga", "Ga", "Ga", "Ga", "Ga", "Ga", "N", "N", "N", "N", "N", "N", "N", "Al", "Al", "Al", "Al", "Al", "Al", "Al", "N", "N", "N", "N", "N", "N", "N", "Ga", "Ga", "Ga", "Ga", "Ga", "Ga", "Ga", "N", "N", "N", "N", "N", "N", "N", "Al", "Al", "Al", "Al", "Al", "Al", "Al", "N", "N", "N", "N", "N", "N", "N", "Al", "Pt", "Al", "Pt", "Al", "Al", "Pt", "Pt", "Pt", "Pt", "Al", "Al", "Al", "Al", "Pt", "Pt", "Pt", "Pt", "Al", "Al", "Al", "Al", "Al", "Al", "Al", "Al", "Pt", "Pt", "Pt", "Pt", "Al", "Al", "Al", "Al"], "cartesian_positions_angstrom": [[-2.862, 2.233, -14.84], [-6.706, 3.525, -14.793], [0.385, 4.887, -14.611], [-3.62, 6.233, -14.683], [1.921, 3.069, -13.832], [-1.277, 0.317, -13.878], [-2.039, 4.486, -13.565], [1.126, 7.13, -13.809], [-1.262, 6.741, -13.142], [-0.452, 2.606, -13.026], [-2.888, 1.962, -12.427], [-6.591, 3.563, -12.346], [-3.115, 5.423, -10.572], [-4.689, 2.694, -10.576], [-1.587, 6.351, -9.931], [3.177, 5.566, -10.598], [-0.004, 3.602, -9.986], [3.158, 3.671, -10.149], [-1.54, 0.882, -9.818], [1.545, 6.33, -9.923], [1.58, 2.665, -10.564], [-3.169, 3.671, -9.872], [-0.02, 5.429, -10.364], [-6.219, 3.625, -9.79], [-1.528, 8.202, -10.348], [-1.64, 2.69, -10.406], [3.147, 3.648, -8.02], [1.577, 6.356, -7.926], [-0.005, 5.438, -7.309], [1.594, 2.746, -7.307], [-3.162, 3.646, -7.906], [-1.562, 8.165, -7.263], [-1.574, 2.734, -7.288], [-6.261, 3.629, -7.846], [-1.574, 0.898, -7.867], [-3.172, 5.467, -7.3], [3.135, 5.43, -7.297], [-4.698, 2.703, -7.253], [0.005, 3.613, -7.93], [-1.586, 6.353, -7.893], [-4.709, 2.717, -5.354], [-3.155, 5.454, -5.377], [-1.571, 2.729, -5.372], [0.001, 5.443, -5.379], [0.003, -0.002, -5.357], [1.583, 2.734, -5.38], [3.141, 5.439, -5.379], [-6.287, 3.637, -4.826], [3.146, 3.633, -4.816], [-3.142, 3.638, -4.821], [-1.573, 6.349, -4.827], [-1.577, 0.908, -4.828], [0.004, 3.629, -4.828], [1.57, 6.347, -4.821], [-6.291, 3.632, -2.846], [3.145, 3.632, -2.846], [-3.145, 3.632, -2.846], [-1.573, 6.356, -2.846], [-1.573, 0.908, -2.846], [0.0, 3.632, -2.846], [1.573, 6.356, -2.846], [-4.718, 2.724, -2.178], [-3.145, 5.448, -2.178], [-1.573, 2.724, -2.178], [0.0, 5.448, -2.178], [0.0, 0.0, -2.178], [1.573, 2.724, -2.178], [3.145, 5.448, -2.178], [-4.718, 2.724, -0.286], [-3.145, 5.448, -0.286], [-1.573, 2.724, -0.286], [0.0, 5.448, -0.286], [0.0, 0.0, -0.286], [1.573, 2.724, -0.286], [3.145, 5.448, -0.286], [-6.291, 3.632, 0.286], [3.145, 3.632, 0.286], [-3.145, 3.632, 0.286], [-1.573, 6.356, 0.286], [-1.573, 0.908, 0.286], [0.0, 3.632, 0.286], [1.573, 6.356, 0.286], [-6.291, 3.632, 2.252], [3.145, 3.632, 2.252], [-3.145, 3.632, 2.252], [-1.573, 6.356, 2.252], [-1.573, 0.908, 2.252], [0.0, 3.632, 2.252], [1.573, 6.356, 2.252], [-4.718, 2.724, 2.919], [-3.145, 5.448, 2.919], [-1.573, 2.724, 2.919], [0.0, 5.448, 2.919], [0.0, 0.0, 2.919], [1.573, 2.724, 2.919], [3.145, 5.448, 2.919], [-4.718, 2.726, 4.819], [-3.145, 5.449, 4.809], [-1.571, 2.724, 4.814], [0.002, 5.447, 4.808], [-0.0, 0.0, 4.812], [1.574, 2.724, 4.814], [3.148, 5.449, 4.807], [-6.297, 3.632, 5.388], [3.149, 3.638, 5.392], [-3.141, 3.637, 5.386], [-1.573, 6.352, 5.386], [-1.575, 0.904, 5.396], [0.0, 3.634, 5.383], [1.575, 6.349, 5.388], [-1.58, 6.346, 7.341], [1.577, 6.348, 7.346], [3.146, 3.654, 7.351], [-1.572, 0.896, 7.359], [0.004, 3.637, 7.34], [-3.134, 3.641, 7.348], [-6.304, 3.635, 7.354], [-4.712, 2.721, 7.952], [1.58, 2.743, 7.996], [-1.559, 2.714, 8.001], [-0.006, 5.454, 8.024], [-1.582, 8.141, 8.027], [-3.161, 5.464, 8.038], [3.144, 5.462, 8.078], [-4.707, 2.759, 9.818], [1.572, 2.729, 9.889], [-1.546, 2.72, 9.891], [-0.002, 5.442, 9.911], [-3.196, 5.456, 9.934], [-1.543, 8.105, 9.925], [3.15, 5.492, 9.987], [-6.285, 3.632, 10.286], [-3.134, 3.635, 10.355], [0.016, 3.638, 10.429], [1.527, 6.413, 10.503], [-1.497, 0.887, 10.549], [3.104, 3.684, 10.578], [-1.603, 6.266, 10.594], [1.386, 6.949, 12.31], [-6.196, 3.876, 12.433], [-0.969, 1.114, 12.391], [-2.85, 2.898, 12.367], [-1.611, 5.586, 12.395], [2.656, 3.671, 12.442], [-0.001, 3.641, 12.629], [3.207, 6.014, 13.89], [-3.85, 4.808, 13.885], [-0.629, 7.282, 13.969], [0.828, 5.261, 14.426], [4.837, 4.263, 14.512], [1.616, 1.572, 14.834], [-2.127, 2.84, 14.736], [-4.598, 2.395, 15.614], [-0.679, 0.985, 15.652], [-1.444, 5.066, 15.564], [2.498, 3.789, 15.635], [0.123, 3.299, 16.504], [-3.811, 4.611, 16.512], [3.212, 6.056, 16.562], [-0.622, 7.341, 16.548], [-4.599, 2.396, 18.156], [-0.668, 1.021, 18.178], [-1.45, 5.088, 18.123], [2.462, 3.748, 18.163], [-0.658, 7.347, 19.04], [3.243, 6.01, 19.08], [-3.801, 4.67, 19.032], [0.114, 3.301, 19.021], [-2.265, 2.806, 19.953], [1.684, 1.448, 19.923], [0.914, 5.587, 20.032], [4.844, 4.232, 19.956]]}, "structure_relaxed_in_r2scan": {"lattice_angstrom": [[6.291, 5.448, 0.0], [-7.864, 2.724, 0.0], [2.988, 1.178, 36.301]], "species": ["Al", "Al", "Al", "Al", "Pt", "Pt", "Pt", "Pt", "Al", "Al", "Pt", "Pt", "Al", "Al", "N", "Al", "N", "N", "N", "N", "Al", "N", "Al", "N", "Al", "Al", "Ga", "Ga", "N", "N", "Ga", "N", "N", "Ga", "Ga", "N", "N", "N", "Ga", "Ga", "Al", "Al", "Al", "Al", "Al", "Al", "Al", "N", "N", "N", "N", "N", "N", "N", "Ga", "Ga", "Ga", "Ga", "Ga", "Ga", "Ga", "N", "N", "N", "N", "N", "N", "N", "Al", "Al", "Al", "Al", "Al", "Al", "Al", "N", "N", "N", "N", "N", "N", "N", "Ga", "Ga", "Ga", "Ga", "Ga", "Ga", "Ga", "N", "N", "N", "N", "N", "N", "N", "Al", "Al", "Al", "Al", "Al", "Al", "Al", "N", "N", "N", "N", "N", "N", "N", "Ga", "Ga", "Ga", "Ga", "Ga", "Ga", "Ga", "N", "N", "N", "N", "N", "N", "N", "Al", "Al", "Al", "Al", "Al", "Al", "Al", "N", "N", "N", "N", "N", "N", "N", "Al", "Pt", "Al", "Pt", "Al", "Al", "Pt", "Pt", "Pt", "Pt", "Al", "Al", "Al", "Al", "Pt", "Pt", "Pt", "Pt", "Al", "Al", "Al", "Al", "Al", "Al", "Al", "Al", "Pt", "Pt", "Pt", "Pt", "Al", "Al", "Al", "Al"], "cartesian_positions_angstrom": [[-2.809, 2.121, -14.878], [-6.711, 3.436, -14.808], [0.402, 4.838, -14.675], [-3.579, 6.155, -14.735], [1.922, 3.023, -13.86], [-1.22, 0.243, -13.91], [-1.954, 4.412, -13.684], [1.15, 7.078, -13.842], [-1.233, 6.654, -13.131], [-0.451, 2.531, -13.067], [-2.869, 1.866, -12.444], [-6.584, 3.517, -12.347], [-3.114, 5.443, -10.521], [-4.668, 2.687, -10.62], [-1.587, 6.369, -9.896], [3.167, 5.583, -10.593], [-0.004, 3.616, -9.985], [3.156, 3.68, -10.111], [-1.539, 0.892, -9.808], [1.536, 6.336, -9.905], [1.58, 2.671, -10.593], [-3.163, 3.683, -9.88], [-0.028, 5.448, -10.397], [-6.213, 3.629, -9.81], [-1.536, 8.211, -10.36], [-1.641, 2.694, -10.456], [3.141, 3.655, -8.029], [1.567, 6.36, -7.94], [-0.009, 5.436, -7.294], [1.588, 2.748, -7.304], [-3.162, 3.648, -7.926], [-1.559, 8.173, -7.251], [-1.574, 2.741, -7.282], [-6.26, 3.632, -7.877], [-1.573, 0.905, -7.88], [-3.176, 5.472, -7.292], [3.131, 5.437, -7.288], [-4.699, 2.71, -7.25], [0.002, 3.619, -7.962], [-1.586, 6.361, -7.898], [-4.711, 2.72, -5.362], [-3.158, 5.457, -5.383], [-1.572, 2.733, -5.379], [-0.002, 5.444, -5.384], [0.003, 0.002, -5.36], [1.579, 2.737, -5.389], [3.138, 5.442, -5.384], [-6.286, 3.641, -4.817], [3.143, 3.636, -4.81], [-3.143, 3.64, -4.814], [-1.575, 6.353, -4.818], [-1.578, 0.911, -4.82], [0.003, 3.632, -4.818], [1.569, 6.351, -4.813], [-6.291, 3.632, -2.846], [3.145, 3.632, -2.846], [-3.145, 3.632, -2.846], [-1.573, 6.356, -2.846], [-1.573, 0.908, -2.846], [0.0, 3.632, -2.846], [1.573, 6.356, -2.846], [-4.718, 2.724, -2.178], [-3.145, 5.448, -2.178], [-1.573, 2.724, -2.178], [0.0, 5.448, -2.178], [0.0, 0.0, -2.178], [1.573, 2.724, -2.178], [3.145, 5.448, -2.178], [-4.718, 2.724, -0.286], [-3.145, 5.448, -0.286], [-1.573, 2.724, -0.286], [0.0, 5.448, -0.286], [0.0, 0.0, -0.286], [1.573, 2.724, -0.286], [3.145, 5.448, -0.286], [-6.291, 3.632, 0.286], [3.145, 3.632, 0.286], [-3.145, 3.632, 0.286], [-1.573, 6.356, 0.286], [-1.573, 0.908, 0.286], [0.0, 3.632, 0.286], [1.573, 6.356, 0.286], [-6.291, 3.632, 2.252], [3.145, 3.632, 2.252], [-3.145, 3.632, 2.252], [-1.573, 6.356, 2.252], [-1.573, 0.908, 2.252], [0.0, 3.632, 2.252], [1.573, 6.356, 2.252], [-4.718, 2.724, 2.919], [-3.145, 5.448, 2.919], [-1.573, 2.724, 2.919], [0.0, 5.448, 2.919], [0.0, 0.0, 2.919], [1.573, 2.724, 2.919], [3.145, 5.448, 2.919], [-4.727, 2.725, 4.824], [-3.154, 5.449, 4.814], [-1.58, 2.723, 4.819], [-0.007, 5.447, 4.813], [-0.009, 0.0, 4.817], [1.566, 2.726, 4.818], [3.139, 5.449, 4.812], [-6.305, 3.635, 5.383], [3.139, 3.639, 5.388], [-3.15, 3.637, 5.382], [-1.582, 6.353, 5.38], [-1.584, 0.904, 5.389], [-0.008, 3.635, 5.378], [1.566, 6.35, 5.383], [-1.599, 6.345, 7.341], [1.56, 6.348, 7.348], [3.127, 3.656, 7.356], [-1.589, 0.896, 7.358], [-0.01, 3.637, 7.341], [-3.154, 3.639, 7.351], [-6.319, 3.639, 7.357], [-4.734, 2.72, 7.947], [1.562, 2.743, 7.996], [-1.575, 2.715, 7.987], [-0.024, 5.453, 8.01], [-1.596, 8.144, 8.009], [-3.18, 5.46, 8.023], [3.129, 5.464, 8.066], [-4.743, 2.756, 9.825], [1.542, 2.728, 9.904], [-1.567, 2.729, 9.881], [-0.031, 5.437, 9.904], [-3.225, 5.45, 9.925], [-1.561, 8.116, 9.912], [3.135, 5.494, 9.987], [-6.308, 3.635, 10.301], [-3.166, 3.621, 10.335], [-0.015, 3.641, 10.435], [1.503, 6.404, 10.486], [-1.507, 0.897, 10.522], [3.084, 3.686, 10.569], [-1.635, 6.277, 10.56], [1.406, 6.897, 12.296], [-6.267, 3.985, 12.473], [-1.005, 1.145, 12.356], [-2.9, 2.928, 12.365], [-1.632, 5.671, 12.367], [2.651, 3.675, 12.436], [-0.108, 3.711, 12.653], [3.236, 5.989, 13.822], [-3.813, 4.858, 13.864], [-0.533, 7.245, 13.924], [0.905, 5.217, 14.451], [4.916, 4.285, 14.514], [1.711, 1.536, 14.884], [-2.03, 2.814, 14.684], [-4.52, 2.394, 15.588], [-0.613, 0.973, 15.623], [-1.374, 5.031, 15.496], [2.594, 3.778, 15.645], [0.193, 3.286, 16.479], [-3.706, 4.595, 16.495], [3.302, 6.049, 16.525], [-0.577, 7.316, 16.508], [-4.506, 2.395, 18.115], [-0.562, 1.008, 18.129], [-1.342, 5.067, 18.061], [2.544, 3.731, 18.146], [-0.581, 7.328, 19.006], [3.33, 5.996, 19.048], [-3.703, 4.661, 19.018], [0.192, 3.28, 18.998], [-2.174, 2.798, 19.925], [1.75, 1.427, 19.89], [0.974, 5.56, 19.998], [4.925, 4.215, 19.951]]}}], "run_times": ["structure search with the learned potential PET-MAD, 2 runs (172 atoms): 810 to 1,141 s each on 16 vCPUs (AMD EPYC).", "r²SCAN relaxation in our DFT code (172 atoms): 218 s on 16 vCPUs (AMD EPYC).", "r²SCAN single point in our DFT code (172 atoms): 530 s on 16 vCPUs (AMD EPYC)."]}